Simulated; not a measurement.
{"formula": "Fe4CoNi", "space_group": "C2/m", "property": "orbital make-up of the electronic states", "method": {"name": "r²SCAN, with Löwdin's projections of the states", "program": "our DFT code", "known_error": "In our tests on 61 crystals, our DFT code and VASP agreed within 0.05 eV on a centre and 1 point on a share nine times in ten, but another choice of orbitals often changes a share by 10 to 60% of itself, and typically moves a centre by 0.1 eV, or by 0.3 for an early metal's d and 0.7 for a metal's p."}, "notes": ["Our DFT code projects the states on free atoms' orbitals, made orthogonal by Löwdin's method, and our own script averages over energy, so counts and shares are approximate.", "A shell's centre is the mean energy of the middle 80% of its filled states, over all its element's atoms, and its marks are the means around their 10% and 90% points. Its count includes its share of the bonds, so a formally empty shell has one too.", "Energies are from the Fermi level, and states are counted down to −12 eV. A shell may have gaps between its marks, so its centre is a mean and needn't be a level. Weight in a distant band can pull a mark far out, and the centre too.", "Densities of states are of both spins, and are converged to about 5%, except beside narrow peaks and in dips. Those at the Fermi level are averaged over about 0.1 eV, so beside a steep edge they take in its tail.", "The rest of the states lies in shells that aren't named, such as most elements' outer s, or in no orbital, as between the atoms. Most metals' empty p shells aren't projected on, so their neighbours' counts and shares take in part of that weight.", "The remaining notes are on the crystal's structure and ground state.", "r²SCAN puts the magnetic metals Cr, Fe and Co too low in energy beside many of their compounds, so one that has been made can seem unstable, most of all where that element is among its competing phases.", "r²SCAN can give a metal moments that are too large, or that the real one lacks, and can choose the wrong order."], "values": {"filled_shells": {"Fe 3d": {"electrons_per_atom": 6.7, "centre_eV": -3.11, "lower_mark_eV": -5.2, "upper_mark_eV": -1.3}, "Co 3d": {"electrons_per_atom": 7.8, "centre_eV": -2.91, "lower_mark_eV": -5.0, "upper_mark_eV": -1.5}, "Ni 3d": {"electrons_per_atom": 8.8, "centre_eV": -2.91, "lower_mark_eV": -4.7, "upper_mark_eV": -1.5}}, "states_at_the_fermi_level_per_eV_per_atom": 0.73, "mean_states_per_eV_per_atom_in_ranges_from_the_fermi_level": {"−1.5 to 0 eV": 0.62, "−0.3 to 0 eV": 0.61, "0 to 0.3 eV": 0.86, "0 to 1.5 eV": 0.91}, "shares_at_the_fermi_level_percent": {"Fe 3d": 60, "Ni 3d": 19, "Co 3d": 5, "the rest": 15}, "states_at_the_fermi_level_per_eV_per_atom_of_its_element": {"Fe 3d": 0.66, "Co 3d": 0.23, "Ni 3d": 0.84}}, "structure": {"cell": {"a": 9.08, "b": 2.877, "c": 5.581, "beta": 107.91}, "sites": [["Fe", "4i", 0.3343, 0, 0.6693], ["Fe", "4i", 0.3354, 0, 0.1658], ["Co", "2a", 0, 0, 0], ["Ni", "2c", 0, 0, 0.5]], "relaxed_in": "r²SCAN", "starting_structure": "a calculated one from the Alexandria database"}, "ground_state": {"method": "r²SCAN", "program": "our DFT code", "energy_above_hull_meV_per_atom": 29, "magnetic_order": "ferromagnetic"}, "notes_on_the_results": {"notes": ["Within 1.5 eV of the Fermi level the density of states, per eV and atom and averaged over about 0.1 eV, is highest (1.65) at the lower end of that range. Within 1.5 eV of the Fermi level it is lowest (0.28) at −0.50 eV."]}, "run_times": {"this_property": ["Our DFT code, r²SCAN single point with density of states (6 atoms, 1,183 k-points, 7,488-point k-mesh for the density of states, spin-polarised): 77 s on 16 vCPUs (AMD EPYC)."]}}